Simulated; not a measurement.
{"material": "amorphous SiO₂/largely crystalline HfO₂ with an oxide layer of 50% La and 50% Nb", "family": "dipole layers between amorphous silica and largely crystalline hafnia", "design": {"dopant": "La", "codopant": "Nb", "share": 50}, "added_cations_1e14_per_cm2": {"La": 3.63, "Nb": 3.63}, "method": "Learned potentials made this structure. NEP89 quenched the two films, and PET-MAD relaxed them, and then, with every mass set to 25 u, melted the middle of the stack at 5000 K, held it at 3200 K for 4.5 ps, cooled it to 1400 K in 9 ps and then to 100 K, and relaxed it. r²SCAN at 500 eV (PAW, Γ point, dipole correction) then relaxed it for up to 12 steps, towards 0.12 eV/Å. Atoms tagged 0 stayed where the potentials put them, and those tagged 2 moved as one body. The undoped stacks' and crystalline oxides' values were calculated beforehand in the DFT code, with the same PAW files. A threshold shift is the vacuum step of a blank, which is the same stack with a layer of HfO₂, less this stack's.", "check_against_measurements": "This method missed its check: for six elements, differences between mean shifts were 0.32 V off, where 0.25 was allowed and predicting no change gives 0.44. That supports a large change's direction, and not its size. The other quantities are unchecked. No measured shift was compared for Nb.", "limits": "There is no silicon channel, gate metal or fixed charge, and the layer was put at the interface by hand. The potentials have no explicit long-range electrostatics. PET-MAD's energies favour large dipoles more than r²SCAN's do, so it probably exaggerates differences between layers. The slab's free faces can set its gap. The melt's height is fixed by an assumed volume for each oxide, which the added thickness mostly repeats.", "note": "This is one small glass. Its step scatters from glass to glass by 0.6 to 1.2 V, depending on the layer, so only the mean of many is a prediction. A state's shares are as the DFT code divides it among the atoms, and another division would give other shares.", "zero_of_the_shifts": "The blank only adds HfO₂ to HfO₂, which should shift nothing, yet its vacuum step lies 0.26 ± 0.05 V from that of the stack with no layer, for an unknown cause. So the zero of these shifts is unsure by about that much, and those from the blank were mostly more negative than the measured ones.", "threshold_shift_of_all_cells_V": {"mean": -0.347, "standard_error": 0.067, "cells": 127, "mean_from_the_stack_with_no_layer": -0.077}, "r2SCAN": {"vacuum_step_hafnia_less_silica_eV": 0.067, "slab_gap_eV": 3.189, "highest_filled_state_shares": {"O": 0.94, "Si": 0.0, "Hf": 0.04, "Nb": 0.02, "La": 0.01}, "lowest_empty_state_shares": {"O": 0.33, "Si": 0.01, "Hf": 0.02, "Nb": 0.62, "La": 0.01}, "threshold_shift_V": -0.521, "largest_force_left_eV_per_angstrom": 0.116, "dopants": {"La": {"effective_coordination_number": 5.36, "oxygen_bond_angstrom": 2.43, "share_of_its_oxygens_on_Si": 0.41, "share_of_its_oxygens_on_Hf": 0.59}, "Nb": {"effective_coordination_number": 4.44, "oxygen_bond_angstrom": 1.901, "share_of_its_oxygens_on_Si": 0.28, "share_of_its_oxygens_on_Hf": 0.72}}, "Si_O_Si_bridges": 40, "oxygens_on_one_Si": 17, "O_O_bonds": 0}, "structure_from_the_learned_potentials": {"cell_angstrom": [10.5, 10.5, 30.0], "elements": "O O Si Si Si O O O Si O O Si O O Si O Si O Si Si O O O O O Si O Si O O O O Si O Si Si O O Si O O O O Si O O O O O O Si O O Si O O O O O O Si O Si O Si Si O O O Si Si O O O O O O O Hf O O Hf O Hf O Hf Hf O Hf O Hf Hf O O Hf O O O Hf O O O O O O Hf O O Hf O O Hf O O Hf O Hf O Hf O Hf Hf Hf O Hf O Hf O O O Hf O O O O O O O O O Hf O O Hf O O O O Nb O O O O La Nb O O Nb La O O O La O O La O Nb", "tags": "111000111001100110111010000111100000001000100111101011110011111010111000221111211121221112211211222122211221112111112111122122111212121122111112111111111111111111111111", "positions_angstrom": [[6.37, 7.412, 11.125], [10.289, 0.874, 9.919], [2.201, 6.404, 10.915], [5.177, 0.056, 6.895], [10.236, 8.836, 7.281], [8.065, 0.122, 8.594], [5.33, 4.916, 10.753], [2.097, 10.201, 10.457], [8.338, 10.272, 14.443], [1.141, 4.42, 7.675], [4.697, 5.555, 5.714], [1.366, 3.465, 11.57], [7.076, 10.213, 13.306], [2.021, 5.082, 5.31], [1.091, 3.98, 6.108], [4.678, 9.905, 12.298], [2.554, 8.644, 15.767], [6.965, 6.523, 6.858], [9.206, 10.166, 9.646], [4.808, 4.142, 9.365], [1.281, 6.314, 9.59], [5.476, 10.496, 8.458], [8.109, 6.894, 9.249], [4.266, 1.364, 6.496], [8.49, 2.088, 6.865], [3.159, 6.142, 5.84], [2.283, 10.496, 5.524], [5.37, 1.056, 9.727], [2.286, 4.872, 11.582], [1.687, 2.449, 10.344], [10.377, 2.743, 14.826], [9.384, 10.019, 6.485], [2.674, 8.983, 6.038], [4.204, 9.258, 6.616], [2.622, 1.268, 6.508], [8.585, 3.684, 6.522], [8.774, 4.814, 7.702], [2.877, 6.382, 7.428], [1.446, 0.976, 9.622], [6.706, 0.15, 6.289], [2.934, 7.616, 5.156], [1.292, 8.655, 6.87], [8.117, 8.659, 14.92], [8.154, 0.487, 7.016], [1.854, 2.555, 5.93], [8.465, 9.16, 10.724], [3.23, 4.484, 9.174], [6.518, 0.684, 10.833], [10.306, 4.047, 11.455], [9.471, 7.399, 7.088], [5.975, 0.507, 12.372], [7.084, 4.106, 5.931], [8.865, 6.779, 11.767], [8.587, 7.882, 16.312], [4.021, 1.092, 10.635], [3.699, 6.939, 10.487], [10.009, 3.853, 5.675], [5.543, 4.683, 8.078], [4.081, 8.736, 16.39], [1.591, 7.29, 12.071], [7.954, 7.605, 10.683], [7.633, 8.197, 17.561], [3.236, 0.054, 11.627], [2.164, 1.002, 8.068], [5.046, 6.469, 11.284], [2.068, 5.464, 8.491], [7.986, 0.721, 15.655], [5.374, 2.626, 9.338], [9.814, 0.053, 13.835], [8.352, 6.4, 7.721], [6.032, 5.204, 6.605], [10.206, 9.215, 8.862], [9.369, 3.249, 23.199], [1.863, 10.11, 22.58], [9.923, 1.607, 21.231], [1.574, 2.799, 13.008], [2.373, 2.31, 15.579], [4.61, 6.621, 19.57], [3.305, 8.51, 23.029], [0.442, 1.365, 17.042], [6.882, 1.888, 22.226], [8.706, 5.026, 19.606], [9.947, 8.593, 24.844], [5.908, 3.682, 21.99], [1.894, 1.515, 24.505], [3.074, 1.473, 22.842], [1.037, 1.009, 14.239], [5.041, 5.649, 22.048], [2.499, 1.984, 17.639], [4.123, 3.292, 22.995], [8.68, 1.33, 22.994], [0.626, 0.011, 20.972], [0.069, 8.556, 20.453], [6.804, 4.666, 23.739], [5.93, 10.326, 21.902], [5.084, 3.79, 20.126], [9.76, 6.943, 22.958], [7.206, 7.656, 24.77], [5.931, 6.53, 23.818], [2.771, 8.169, 21.059], [9.874, 10.085, 22.704], [1.498, 3.465, 22.705], [1.974, 8.561, 24.659], [7.801, 9.028, 21.147], [3.202, 8.354, 14.174], [0.62, 6.836, 24.419], [1.717, 6.725, 22.72], [1.555, 0.037, 19.056], [5.96, 7.265, 20.837], [1.988, 1.594, 21.12], [1.886, 4.94, 24.728], [3.599, 4.891, 19.089], [4.714, 1.23, 21.039], [3.89, 0.673, 18.167], [8.666, 8.415, 19.454], [9.933, 6.664, 18.955], [8.713, 5.153, 22.96], [1.955, 3.312, 19.043], [0.757, 3.274, 20.674], [3.066, 4.745, 14.403], [1.176, 6.767, 20.645], [3.017, 5.086, 23.02], [0.505, 3.298, 24.399], [6.944, 1.636, 18.671], [8.376, 8.453, 23.365], [9.889, 1.333, 24.687], [2.458, 6.539, 13.716], [7.71, 4.385, 21.231], [9.782, 3.404, 19.171], [7.373, 10.246, 23.363], [0.579, 6.655, 17.2], [9.91, 5.124, 24.74], [10.267, 5.146, 21.137], [5.39, 8.301, 22.582], [7.414, 6.782, 22.394], [2.484, 5.024, 20.943], [3.935, 6.676, 24.08], [4.301, 10.434, 23.267], [0.998, 4.729, 16.619], [1.718, 7.16, 15.51], [5.147, 1.926, 19.182], [5.49, 9.2, 20.202], [0.471, 5.409, 13.85], [0.681, 10.183, 24.293], [4.612, 6.419, 12.859], [10.035, 8.569, 16.696], [1.676, 10.061, 15.588], [7.596, 4.592, 17.939], [1.343, 3.874, 15.026], [6.378, 6.4, 15.246], [1.988, 6.309, 18.78], [5.547, 1.889, 13.034], [9.186, 6.38, 16.204], [5.401, 4.009, 13.66], [6.274, 5.232, 16.699], [4.104, 3.183, 17.872], [4.603, 5.584, 17.3], [9.454, 5.225, 12.672], [5.508, 8.39, 14.531], [9.403, 10.225, 18.657], [2.346, 0.345, 12.913], [7.959, 4.485, 13.237], [8.52, 2.287, 17.273], [7.513, 6.738, 19.73], [1.781, 8.524, 17.432], [3.698, 8.781, 18.844], [6.211, 3.66, 15.751], [0.441, 10.088, 17.581]]}, "structure_after_r2SCAN": {"cell_angstrom": [10.5, 10.5, 30.0], "elements": "O O Si Si Si O O O Si O O Si O O Si O Si O Si Si O O O O O Si O Si O O O O Si O Si Si O O Si O O O O Si O O O O O O Si O O Si O O O O O O Si O Si O Si Si O O O Si Si O O O O O O O Hf O O Hf O Hf O Hf Hf O Hf O Hf Hf O O Hf O O O Hf O O O O O O Hf O O Hf O O Hf O O Hf O Hf O Hf O Hf Hf Hf O Hf O Hf O O O Hf O O O O O O O O O Hf O O Hf O O O O Nb O O O O La Nb O O Nb La O O O La O O La O Nb", "tags": "111000111001100110111010000111100000001000100111101011110011111010111000221111211121221112211211222122211221112111112111122122111212121122111112111111111111111111111111", "positions_angstrom": [[6.324, 7.4, 11.119], [10.275, 0.86, 9.93], [2.16, 6.392, 10.928], [5.177, 0.056, 6.895], [10.236, 8.836, 7.281], [8.065, 0.122, 8.594], [5.317, 4.915, 10.734], [2.078, 10.187, 10.45], [8.287, 10.131, 14.449], [1.141, 4.42, 7.675], [4.697, 5.555, 5.714], [1.321, 3.446, 11.567], [7.02, 10.138, 13.327], [2.021, 5.082, 5.31], [1.091, 3.98, 6.108], [4.629, 9.896, 12.32], [2.461, 8.483, 15.821], [6.965, 6.523, 6.858], [9.194, 10.149, 9.655], [4.802, 4.134, 9.365], [1.271, 6.312, 9.58], [5.476, 10.496, 8.458], [8.084, 6.888, 9.241], [4.266, 1.364, 6.496], [8.49, 2.088, 6.865], [3.159, 6.142, 5.84], [2.283, 10.496, 5.524], [5.35, 1.044, 9.748], [2.246, 4.85, 11.581], [1.668, 2.441, 10.335], [10.324, 2.564, 14.81], [9.384, 10.019, 6.485], [2.674, 8.983, 6.038], [4.204, 9.258, 6.616], [2.622, 1.268, 6.508], [8.585, 3.684, 6.522], [8.774, 4.814, 7.702], [2.877, 6.382, 7.428], [1.432, 0.97, 9.627], [6.706, 0.15, 6.289], [2.934, 7.616, 5.156], [1.292, 8.655, 6.87], [8.049, 8.521, 14.913], [8.154, 0.487, 7.016], [1.854, 2.555, 5.93], [8.433, 9.14, 10.707], [3.224, 4.476, 9.159], [6.478, 0.66, 10.865], [10.269, 4.028, 11.415], [9.471, 7.399, 7.088], [5.939, 0.485, 12.414], [7.084, 4.106, 5.931], [8.819, 6.757, 11.76], [8.495, 7.702, 16.286], [3.99, 1.076, 10.637], [3.658, 6.936, 10.509], [10.009, 3.853, 5.675], [5.543, 4.683, 8.078], [3.981, 8.57, 16.456], [1.526, 7.242, 12.098], [7.912, 7.586, 10.686], [7.476, 7.859, 17.516], [3.206, 0.037, 11.636], [2.164, 1.002, 8.068], [5.004, 6.442, 11.297], [2.068, 5.464, 8.491], [7.974, 0.552, 15.69], [5.35, 2.611, 9.337], [9.761, -0.11, 13.829], [8.352, 6.4, 7.721], [6.032, 5.204, 6.605], [10.206, 9.215, 8.862], [9.306, 3.042, 23.282], [1.8, 9.903, 22.663], [9.869, 1.382, 21.325], [1.5, 2.757, 12.996], [2.298, 2.167, 15.554], [4.494, 6.491, 19.665], [3.242, 8.303, 23.112], [0.373, 1.198, 17.113], [6.818, 1.683, 22.32], [8.691, 4.816, 19.728], [9.884, 8.387, 24.927], [5.844, 3.473, 22.071], [1.831, 1.308, 24.588], [3.012, 1.266, 22.925], [0.971, 0.856, 14.266], [4.984, 5.448, 22.126], [2.405, 1.911, 17.633], [4.06, 3.085, 23.078], [8.617, 1.124, 23.078], [0.56, -0.218, 21.083], [-0.056, 8.326, 20.528], [6.741, 4.459, 23.823], [5.868, 10.141, 21.987], [4.997, 3.615, 20.193], [9.697, 6.737, 23.041], [7.143, 7.45, 24.853], [5.868, 6.323, 23.902], [2.663, 7.995, 21.131], [9.811, 9.878, 22.787], [1.435, 3.259, 22.789], [1.912, 8.354, 24.742], [7.73, 8.835, 21.192], [3.108, 8.242, 14.223], [0.557, 6.629, 24.502], [1.654, 6.518, 22.803], [1.378, -0.248, 19.156], [5.888, 7.071, 20.919], [1.931, 1.37, 21.187], [1.823, 4.734, 24.811], [3.595, 4.749, 19.139], [4.666, 1.072, 21.114], [3.703, 0.557, 18.232], [8.594, 8.193, 19.519], [9.869, 6.449, 18.978], [8.65, 4.946, 23.043], [1.905, 3.13, 19.122], [0.714, 3.052, 20.759], [3.004, 4.645, 14.439], [1.141, 6.562, 20.716], [2.954, 4.879, 23.103], [0.442, 3.091, 24.483], [6.772, 1.438, 18.684], [8.313, 8.246, 23.448], [9.826, 1.126, 24.77], [2.384, 6.423, 13.735], [7.641, 4.18, 21.317], [9.735, 3.163, 19.319], [7.31, 10.04, 23.446], [0.514, 6.453, 17.26], [9.847, 4.917, 24.823], [10.231, 4.958, 21.226], [5.327, 8.094, 22.665], [7.35, 6.591, 22.473], [2.445, 4.855, 20.999], [3.872, 6.47, 24.163], [4.238, 10.227, 23.35], [0.908, 4.55, 16.616], [1.648, 6.994, 15.55], [5.006, 1.777, 19.238], [5.403, 9.014, 20.291], [0.412, 5.311, 13.855], [0.618, 9.976, 24.376], [4.556, 6.359, 12.859], [9.947, 8.318, 16.714], [1.566, 9.896, 15.628], [7.764, 4.388, 18.01], [1.271, 3.727, 14.995], [6.231, 6.257, 15.126], [1.936, 6.125, 18.794], [5.545, 1.873, 13.08], [8.953, 6.151, 16.16], [5.459, 4.017, 13.864], [6.592, 5.283, 16.758], [4.014, 3.081, 17.856], [4.974, 5.402, 17.512], [9.421, 5.19, 12.644], [5.42, 8.287, 14.569], [9.241, 9.973, 18.606], [2.294, 0.297, 12.913], [7.945, 4.423, 13.2], [8.432, 2.112, 17.355], [7.443, 6.529, 19.796], [1.683, 8.35, 17.469], [3.611, 8.638, 18.915], [6.487, 3.664, 15.841], [0.342, 9.899, 17.626]]}, "run_times": ["melt and quench of 2 cells with the learned potential PET-MAD, 64 runs (168 atoms): 2,417 to 5,120 s each on 4 vCPUs (AMD EPYC, Intel Xeon).", "r²SCAN relaxation, 127 runs (168 atoms): 125 to 1,059 s each on 16 vCPUs (AMD EPYC, Intel Xeon).", "HSE06 single point, 4 runs (168 atoms): 414 to 1,059 s each on 16 vCPUs (AMD EPYC, Intel Xeon)."]}